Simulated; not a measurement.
{"formula": "LiCuI2", "space_group": "I-42d", "property": "spin–orbit splittings at the band edges", "method": {"name": "r²SCAN with spin–orbit coupling", "program": "dft", "known_error": "In our tests on 11 semiconductors with no atom heavier than tellurium, r²SCAN's split-off energies were typically 5% under the measured ones (in Carrier and Wei, arXiv:cond-mat/0403409), while its gaps are usually too narrow, and its spin splittings have had only one test against measurement (Sakano et al., arXiv:1205.3005)."}, "notes": ["The bands, and so the gap, were made self-consistent with spin–orbit coupling, with no atom moved.", "The remaining notes are on the crystal's structure and ground state.", "r²SCAN binds monovalent Cu in halides too weakly against divalent Cu and the metal, by 0.3 to 0.5 eV for each Cu atom in our tests against measurement. So it makes the real CuCl, CuBr and CuI unstable, and halides with less Cu too stable.", "r²SCAN+rVV10 puts Cu's and Ag's filled d levels too high, so such a compound's gap is typically 1 to 2 eV too narrow, and can close.", "With spin–orbit coupling a gap in r²SCAN+rVV10 is usually too narrow, so it needn't be nearer the real one than the gap without."], "values": {"r²SCAN_gap_without_the_coupling_eV": 2.83, "r²SCAN_gap_with_the_coupling_eV": 2.71, "valence_top_at": "Γ", "conduction_bottom_at": "Γ", "valence_split_off_energy_eV": 0.32, "valence_spin_splitting_meV": 0, "valence_spin_splitting_coefficient_α_eV_Å": 0.06, "conduction_spin_splitting_meV": 0, "conduction_spin_splitting_coefficient_α_eV_Å": "under 0.05"}, "structure": {"cell": {"a": 6.181, "c": 12.207}, "sites": [["Li", "4a", 0, 0, 0], ["Cu", "4b", 0, 0, 0.5], ["I", "8d", 0.2674, 0.25, 0.125]], "relaxed_in": "r²SCAN+rVV10", "starting_structure": "a calculated one from the Alexandria database"}, "ground_state": {"method": "r²SCAN+rVV10", "program": "dft", "energy_above_hull_meV_per_atom": 30, "magnetic_order": "none"}, "notes_on_the_results": {"notes": ["Without the coupling, the valence edge at Γ has three levels within 35 meV. With it, the second pair of levels there lies 21 meV lower than the first, and the third 333 meV lower. That fits one threefold level which the crystal field has split, with a split-off energy of 321 meV, though the levels' orbitals weren't examined.", "Without the coupling, the conduction edge isn't a threefold level that lies clear of the other bands, so it gets no split-off energy.", "Spins at the valence edge: the band's two branches lie within 1 meV of each other. Near Γ they part by 2αk, with a linear coefficient α of 0.06 eV Å across [0 0 1] and next to nothing along it. The spins turn the opposite way to k as k goes round the point, in Dresselhaus's pattern. Their component along any one axis makes up at most 50% of their squared length, with each direction of k weighted by its splitting squared. Rashba's pattern makes up 0% of the spins' squared length, with the same weights.", "Spins at the conduction edge: the band's two branches lie within 1 meV of each other. Near Γ they have no splitting that is linear in k, or one with a coefficient under 0.05 eV Å."]}, "run_times": {"this_property": ["r²SCAN single point, 2 runs (8 atoms): 8 s (36 k-points) and 27 s (200 k-points) on 4 vCPUs (Intel Xeon).", "r²SCAN single point with band energies, 2 runs (8 atoms, 36 k-points): 8 s (bands at 3 k-points) and 39 s (bands at 49 k-points) on 4 vCPUs (Intel Xeon).", "r²SCAN+SOC single point with band energies (8 atoms, 36 k-points, with a search for the band edges over many further k-points): 31 s on 16 vCPUs (Intel Xeon).", "Together these used 14 vCPU-minutes."]}}